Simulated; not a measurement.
{"formula": "HfZrCu2", "space_group": "P4/mmm", "property": "Bader charges", "method": {"name": "r²SCAN, with Bader's analysis of the density", "program": "our DFT code", "known_error": "In our tests on over 100 crystals, our DFT code's and VASP's mean charges of an element differed by 0.01 e in the median, and by about 0.3 e at most, in perchlorates, where our DFT code's match a calculation with all the electrons."}, "notes": ["A Bader charge is not an oxidation state: in a salt it's usually smaller, and in an alloy it also counts how the atoms share the space.", "Our own script averages the atoms' charges, and gives any maximum of the density on a bond between two like atoms of a non-metal or metalloid to those atoms.", "Electrons between the atoms, as in an electride, count as an atom's unless the density has a maximum there.", "The values leave out spin–orbit coupling.", "The remaining notes are on the crystal's structure and ground state.", "r²SCAN can give a metal moments that are too large, or that the real one lacks, and can choose the wrong order."], "structure": {"cell": {"a": 3.235, "c": 6.528}, "sites": [["Hf", "1a", 0, 0, 0], ["Zr", "1b", 0, 0, 0.5], ["Cu", "2h", 0.5, 0.5, 0.2305]], "relaxed_in": "r²SCAN", "starting_structure": "a calculated one from the Alexandria database"}, "values": {"mean_charges_e": {"Hf": 1.32, "Zr": 1.21, "Cu": -1.27}, "mean_basin_volumes_Å3": {"Hf": 15.0, "Zr": 16.4, "Cu": 18.5}}, "ground_state": {"method": "r²SCAN", "program": "our DFT code", "energy_above_hull_meV_per_atom": 54, "magnetic_order": "ferromagnetic"}, "run_times": {"this_property": ["Our DFT code, r²SCAN single point with Bader charges (4 atoms, 3,072 k-points, spin-polarised): 57 s on 4 vCPUs (AMD EPYC)."]}}